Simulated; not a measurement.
{"formula": "CaAgAu", "space_group": "Imm2", "property": "electric field gradients and quadrupole couplings", "method": {"name": "r²SCAN", "program": "dft", "known_error": "These runs use's own PAW data, which differ from the ground state's."}, "notes": ["The gradients are for atoms at rest. Vzz is the tensor's principal value of largest size. A coupling is the size of eQVzz/h, for the isotope's tabulated quadrupole moment Q (Stone, IAEA, INDC(NDS)-0833, 2021). A site's number counts its element's sites in the structure's order.", "Spin–orbit coupling is left out, which can move the gradients at and beside Au. In our tests it moved some heavy elements' by next to nothing, and Bi's in Bi₂Se₃ by over half."], "caution": "Some of these results are doubtful; see the notes after them.", "values": {"sites": {"Ca1": {"Vzz_1e21_V_per_m2": -0.06, "asymmetry": 0.42, "isotope": "43Ca", "quadrupole_coupling_size_MHz": 0.063, "highest_NQR_line_MHz": 0.013}, "Ca2": {"Vzz_1e21_V_per_m2": 0.5, "asymmetry": 0.5, "isotope": "43Ca", "quadrupole_coupling_size_MHz": 0.493, "highest_NQR_line_MHz": 0.103}, "Ag": {"Vzz_1e21_V_per_m2": 7.41, "asymmetry": 0.24}, "Au": {"Vzz_1e21_V_per_m2": 15.7, "asymmetry": 0.25, "Vzz_axis": "at 90° to its shortest bond (to Ag)", "isotope": "197Au", "quadrupole_coupling_size_MHz": 207, "highest_NQR_line_MHz": 105}}}, "structure": {"cell": {"a": 4.663, "b": 7.153, "c": 8.127}, "sites": [["Ca", "2a", 0, 0, 0], ["Ca", "2b", 0, 0.5, 0.0857], ["Ag", "4d", 0, 0.2008, 0.3779], ["Au", "4d", 0, 0.2904, 0.7036]], "relaxed_in": "r²SCAN", "starting_structure": "a calculated one from the Open Quantum Materials Database"}, "ground_state": {"method": "r²SCAN", "program": "dft", "energy_above_hull_meV_per_atom": 31, "magnetic_order": "none"}, "notes_on_the_results": {"notes": ["By Löwdin's projections in the DFT code, Au's d orbitals hold 9.76 electrons, and dxy + dx²−y² − (dxz + dyz)/2 − dz² is −0.01, with z along the axis of Vzz. These counts move charge from anions to cations, so they compare only between sites with like neighbours, and to about 0.03 electron. A positive imbalance makes Vzz more positive, but uneven p orbitals, which aren't counted, often outweigh it.", "The gradient at Au is less sure than the known error says. Those of linear gold(I) were 11 to 38% too small, and those of square-planar gold(III) up to 1.9 mm/s off, most of all where the measured one is near zero.", "At Ca1, Ca2 and Ag, a coarser mesh of k-points may change the gradient by up to a quarter, or by 0.04 × 10²¹ V/m² where it is small.", "The remaining notes are on the crystal's structure and ground state.", "The crystal lies 31 meV per atom above another structure of this formula, one built by analogy with a form of CaAuCd, in space group Pnma."]}, "run_times": {"this_property": ["r²SCAN single point with electric field gradients (6 atoms, 3,000 k-points): 2.3 min on 4 vCPUs (Intel Xeon).", "r²SCAN single point with electric field gradients on a coarser k-mesh as a check (6 atoms, 1,440 k-points): 33 s on 4 vCPUs (Intel Xeon).", "r²SCAN single point (6 atoms, 648 k-points): 44 s on 4 vCPUs (Intel Xeon).", "Together these used 14 vCPU-minutes."]}}